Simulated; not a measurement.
{"material": "amorphous SiO₂/largely crystalline HfO₂ with an oxide layer of 75% Sc and 25% Sm", "family": "dipole layers between amorphous silica and largely crystalline hafnia", "design": {"dopant": "Sm", "codopant": "Sc", "share": 75}, "added_cations_1e14_per_cm2": {"Sc": 5.44, "Sm": 1.81}, "method": "Learned potentials made this structure. NEP89 quenched the two films, and PET-MAD relaxed them, and then, with every mass set to 25 u, melted the middle of the stack at 5000 K, held it at 3200 K for 4.5 ps, cooled it to 1400 K in 9 ps and then to 100 K, and relaxed it. r²SCAN in our DFT code at 500 eV (PAW, Γ point, dipole correction) then relaxed it for up to 12 steps, towards 0.12 eV/Å. Atoms tagged 0 stayed where the potentials put them, and those tagged 2 moved as one body. The undoped stacks' and crystalline oxides' values were calculated beforehand in our DFT code, with the same PAW files. A threshold shift is the vacuum step of a blank, which is the same stack with a layer of HfO₂, less this stack's. The learned potential is poor for open 4f shells, so it melted Y in place of Sm, and only the DFT relaxation tells the two apart. There Sm is trivalent, with its 4f electrons held in the core, so their levels are left out of the gap.", "check_against_measurements": "This method missed its check: for six elements, differences between mean shifts were 0.32 V off, where 0.25 was allowed and predicting no change gives 0.44. That supports a large change's direction, and not its size. The other quantities are unchecked. Measured with Sc alone, in other stacks: −0.05 V for a whole film of its oxide, with fixed charge taken out (Adachi et al., ECS Transactions 11(4), 157, 2007). No measured shift was compared for Sm.", "limits": "There is no silicon channel, gate metal or fixed charge, and the layer was put at the interface by hand. The potentials have no explicit long-range electrostatics. PET-MAD's energies favour large dipoles more than r²SCAN's do, so it probably exaggerates differences between layers. The slab's free faces can set its gap. The melt's height is fixed by an assumed volume for each oxide, which the added thickness mostly repeats.", "note": "This is one small glass. Its step scatters from glass to glass by 0.6 to 1.2 V, depending on the layer, so only the mean of many is a prediction. A state's shares are as our DFT code divides it among the atoms, and another division would give other shares.", "caution": "Some of these results are doubtful; see the notes after them.", "zero_of_the_shifts": "The blank only adds HfO₂ to HfO₂, which should shift nothing, yet its vacuum step lies 0.26 ± 0.05 V from that of the stack with no layer, for an unknown cause. So the zero of these shifts is unsure by about that much, and those from the blank were mostly more negative than the measured ones. This layer's mean shift is negative from the blank and positive from the stack with no layer, so the calculation doesn't show which way it moves a threshold.", "threshold_shift_of_all_cells_V": {"mean": -0.193, "standard_error": 0.064, "cells": 128, "mean_from_the_stack_with_no_layer": 0.072}, "r2SCAN": {"vacuum_step_hafnia_less_silica_eV": -1.865, "slab_gap_eV": 4.059, "highest_filled_state_shares": {"O": 0.93, "Si": 0.04, "Hf": 0.0, "Sm": 0.0, "Sc": 0.03}, "lowest_empty_state_shares": {"O": 0.38, "Si": 0.01, "Hf": 0.6, "Sm": 0.0, "Sc": 0.0}, "threshold_shift_V": 0.476, "largest_force_left_eV_per_angstrom": 0.64, "dopants": {"Sc": {"effective_coordination_number": 4.69, "oxygen_bond_angstrom": 2.045, "share_of_its_oxygens_on_Si": 0.32, "share_of_its_oxygens_on_Hf": 0.64}, "Sm": {"effective_coordination_number": 5.08, "oxygen_bond_angstrom": 2.327, "share_of_its_oxygens_on_Si": 0.45, "share_of_its_oxygens_on_Hf": 0.36}}, "Si_O_Si_bridges": 39, "oxygens_on_one_Si": 18, "O_O_bonds": 0}, "structure_from_the_learned_potentials": {"cell_angstrom": [10.5, 10.5, 29.0], "elements": "O O O Si O O Si Si O O O O O O Si O O Si Si O O O Si O O Si Si Si Si O O O Si Si O O O O O O O O O Si O Si O O O O O O Si Si Si O Si O Si O Si O O Si O Si Si O O O O O O O Hf O O O Hf O O O Hf O O O O Hf Hf Hf O Hf Hf Hf O Hf Hf O Hf O Hf Hf O O O Hf Hf O O O O O Hf O O O Hf O O O Hf Hf O Hf O Hf Hf O O O O O O O O O Hf O O O O O O O Sm O O Sc Sc O O O O Sm O Sc O O O Sc O O Sc Sc", "tags": "00101011101100111000011000001111010101111000110011001100011111110000110021212221121112122211212111211121221221111212221222212111111222112222121211111111111111111111", "positions_angstrom": [[1.993, 1.491, 8.931], [4.124, 2.274, 7.534], [0.467, 8.654, 16.136], [9.264, 4.665, 6.01], [6.86, 3.214, 17.586], [5.684, 2.677, 5.503], [4.644, 9.902, 9.601], [3.816, 3.95, 11.217], [8.401, 0.776, 10.532], [8.797, 4.752, 7.565], [6.585, 5.942, 17.031], [0.87, 5.748, 9.782], [2.145, 7.383, 7.995], [10.11, 0.345, 8.687], [6.607, 5.259, 10.896], [9.331, 3.159, 17.868], [3.615, 3.559, 9.674], [0.971, 0.713, 7.924], [4.201, 2.12, 5.929], [4.209, 0.537, 5.567], [8.827, 8.846, 6.02], [4.138, 2.638, 12.072], [8.744, 10.221, 9.269], [0.707, 1.694, 6.641], [6.186, 9.282, 5.999], [2.077, 8.446, 6.762], [9.853, 7.606, 6.33], [4.667, 9.713, 6.387], [5.274, 1.514, 11.858], [7.08, 9.198, 12.351], [7.694, 4.599, 11.88], [6.782, 4.778, 9.322], [0.854, 7.152, 8.959], [8.269, 2.346, 11.151], [7.365, 2.613, 7.634], [5.053, 4.974, 11.32], [4.688, 10.034, 7.976], [3.204, 9.419, 10.166], [7.597, 8.25, 16.168], [0.893, 8.335, 10.103], [2.0, 8.897, 12.567], [10.065, 7.369, 7.956], [2.804, 2.816, 5.356], [7.881, 3.848, 8.551], [4.964, 0.747, 10.454], [4.421, 0.878, 14.743], [1.689, 9.894, 7.366], [1.978, 3.761, 7.633], [0.39, 6.043, 12.409], [8.889, 8.927, 10.181], [3.549, 8.567, 6.086], [7.71, 10.076, 8.023], [2.236, 8.469, 11.013], [1.533, 5.773, 11.296], [2.926, 2.761, 8.502], [8.186, 3.61, 5.337], [1.425, 3.113, 6.247], [5.72, 8.805, 10.048], [7.902, 6.1, 19.969], [5.444, 0.812, 15.972], [6.163, 8.205, 11.491], [8.455, 4.226, 15.539], [3.366, 2.088, 14.905], [8.176, 3.006, 16.557], [9.304, 6.249, 5.593], [7.235, 2.443, 6.012], [7.643, 9.903, 6.412], [7.726, 0.898, 5.721], [8.674, 3.166, 9.793], [2.367, 4.463, 11.733], [0.268, 4.088, 5.677], [0.856, 7.983, 5.778], [8.278, 4.809, 23.61], [1.592, 8.194, 19.82], [1.733, 3.056, 23.234], [1.615, 1.301, 19.84], [8.275, 1.309, 23.606], [0.262, 10.057, 21.849], [9.648, 8.306, 22.136], [4.15, 1.243, 20.0], [4.133, 4.736, 16.262], [0.26, 3.058, 21.847], [2.937, 6.669, 19.597], [1.703, 6.745, 17.848], [4.142, 2.892, 17.972], [2.985, 10.064, 21.651], [1.669, 4.847, 19.588], [1.734, 10.057, 23.237], [1.734, 6.555, 23.23], [6.985, 6.556, 23.238], [3.361, 10.071, 14.792], [2.841, 2.94, 19.583], [4.4, 8.309, 22.133], [2.789, 10.01, 19.589], [3.028, 8.309, 23.603], [7.826, 9.711, 19.482], [0.453, 4.858, 18.023], [4.096, 8.357, 20.054], [6.981, 3.056, 23.235], [5.132, 0.683, 13.264], [7.947, 2.903, 19.532], [2.969, 6.33, 16.282], [0.585, 1.308, 23.663], [4.197, 4.739, 19.907], [3.028, 4.806, 23.601], [9.648, 1.307, 22.135], [0.185, 1.288, 18.353], [5.837, 8.31, 23.663], [5.51, 3.056, 21.845], [4.889, 7.946, 12.468], [9.429, 1.519, 19.974], [7.276, 7.432, 19.272], [5.926, 7.87, 17.19], [2.987, 6.558, 21.647], [6.948, 1.213, 19.402], [5.513, 6.558, 21.848], [4.395, 1.306, 22.135], [0.587, 4.81, 23.66], [9.452, 8.422, 20.023], [8.236, 10.057, 21.652], [6.983, 10.057, 23.235], [9.646, 4.807, 22.136], [8.278, 8.307, 23.608], [3.609, 8.338, 13.831], [0.587, 8.304, 23.661], [5.331, 4.683, 18.063], [0.128, 8.223, 18.359], [9.332, 6.485, 14.423], [4.301, 6.586, 18.035], [1.167, 9.986, 18.272], [9.275, 5.104, 19.942], [8.235, 6.557, 21.652], [0.262, 6.556, 21.841], [5.836, 4.807, 23.66], [6.86, 4.834, 19.681], [6.199, 9.549, 18.287], [4.399, 4.807, 22.131], [5.834, 1.306, 23.661], [2.981, 3.052, 21.648], [3.027, 1.308, 23.611], [9.669, 6.434, 17.654], [8.232, 3.06, 21.651], [9.16, 10.003, 18.024], [5.514, 10.058, 21.842], [9.261, 4.553, 13.259], [2.263, 7.015, 14.512], [3.55, 10.333, 17.732], [0.317, 7.649, 13.928], [8.832, 9.751, 11.961], [6.87, 6.83, 11.079], [8.268, 1.547, 15.973], [1.452, 2.91, 17.966], [1.472, 4.798, 16.244], [9.088, 10.057, 15.702], [4.472, 7.743, 15.693], [2.8, 3.213, 16.33], [9.767, 9.342, 13.682], [2.704, 6.911, 11.178], [6.71, 2.212, 11.661], [5.277, 0.923, 17.974], [9.291, 2.488, 12.371], [0.503, 0.962, 16.309], [1.902, 10.125, 16.33], [8.38, 6.334, 16.113]]}, "structure_after_r2SCAN": {"cell_angstrom": [10.5, 10.5, 29.0], "elements": "O O O Si O O Si Si O O O O O O Si O O Si Si O O O Si O O Si Si Si Si O O O Si Si O O O O O O O O O Si O Si O O O O O O Si Si Si O Si O Si O Si O O Si O Si Si O O O O O O O Hf O O O Hf O O O Hf O O O O Hf Hf Hf O Hf Hf Hf O Hf Hf O Hf O Hf Hf O O O Hf Hf O O O O O Hf O O O Hf O O O Hf Hf O Hf O Hf Hf O O O O O O O O O Hf O O O O O O O Sm O O Sc Sc O O O O Sm O Sc O O O Sc O O Sc Sc", "tags": "00101011101100111000011000001111010101111000110011001100011111110000110021212221121112122211212111211121221221111212221222212111111222112222121211111111111111111111", "positions_angstrom": [[1.993, 1.491, 8.931], [4.124, 2.274, 7.534], [-0.187, 8.258, 15.839], [9.264, 4.665, 6.01], [6.384, 2.941, 17.235], [5.684, 2.677, 5.503], [4.729, 9.828, 9.584], [3.824, 3.969, 11.209], [8.063, 0.777, 10.306], [8.797, 4.752, 7.565], [6.024, 5.544, 16.72], [0.974, 5.781, 9.815], [2.145, 7.383, 7.995], [10.11, 0.345, 8.687], [6.636, 5.254, 10.909], [8.824, 2.735, 17.553], [3.595, 3.602, 9.667], [0.971, 0.713, 7.924], [4.201, 2.12, 5.929], [4.209, 0.537, 5.567], [8.827, 8.846, 6.02], [4.041, 2.643, 12.07], [8.722, 10.243, 9.244], [0.707, 1.694, 6.641], [6.186, 9.282, 5.999], [2.077, 8.446, 6.762], [9.853, 7.606, 6.33], [4.667, 9.713, 6.387], [5.076, 1.438, 11.809], [7.294, 9.218, 12.561], [7.673, 4.39, 11.801], [6.794, 4.81, 9.319], [0.854, 7.152, 8.959], [8.044, 2.255, 11.041], [7.365, 2.613, 7.634], [5.071, 4.984, 11.329], [4.688, 10.034, 7.976], [3.348, 9.071, 9.923], [6.999, 7.896, 15.918], [0.893, 8.334, 10.089], [2.194, 9.302, 12.338], [10.065, 7.369, 7.956], [2.804, 2.816, 5.356], [7.881, 3.848, 8.551], [4.706, 0.734, 10.393], [3.981, 0.583, 14.526], [1.689, 9.894, 7.366], [1.978, 3.761, 7.633], [0.222, 5.835, 12.355], [8.995, 9.069, 10.266], [3.549, 8.567, 6.086], [7.71, 10.076, 8.023], [2.243, 8.565, 10.932], [1.483, 5.772, 11.371], [2.926, 2.761, 8.502], [8.186, 3.61, 5.337], [1.425, 3.113, 6.247], [5.944, 8.961, 10.203], [7.219, 5.668, 19.631], [4.94, 0.734, 15.79], [6.351, 8.264, 11.637], [8.115, 3.962, 15.342], [2.743, 1.62, 14.561], [7.689, 2.688, 16.237], [9.304, 6.249, 5.593], [7.235, 2.443, 6.012], [7.643, 9.903, 6.412], [7.726, 0.898, 5.721], [8.652, 3.14, 9.798], [2.407, 4.524, 11.78], [0.268, 4.088, 5.677], [0.856, 7.983, 5.778], [7.616, 4.424, 23.242], [0.942, 7.793, 19.437], [1.072, 2.671, 22.866], [0.96, 0.945, 19.432], [7.614, 0.925, 23.238], [-0.4, 9.672, 21.481], [8.987, 7.922, 21.768], [3.486, 0.859, 19.644], [3.617, 4.358, 15.885], [-0.402, 2.674, 21.479], [2.308, 6.276, 19.217], [1.163, 6.366, 17.417], [3.573, 2.534, 17.633], [2.323, 9.679, 21.283], [1.018, 4.478, 19.158], [1.073, 9.672, 22.868], [1.073, 6.171, 22.862], [6.323, 6.172, 22.87], [3.149, 9.669, 14.681], [2.216, 2.578, 19.194], [3.739, 7.924, 21.765], [2.154, 9.618, 19.211], [2.367, 7.924, 23.234], [7.371, 9.668, 19.131], [-0.068, 4.502, 17.505], [3.462, 7.969, 19.676], [6.32, 2.672, 22.867], [4.844, 0.516, 13.125], [7.378, 2.613, 19.166], [2.532, 6.015, 15.911], [-0.076, 0.923, 23.294], [3.533, 4.365, 19.561], [2.367, 4.422, 23.233], [8.986, 0.922, 21.767], [-0.391, 0.898, 17.904], [5.176, 7.926, 23.295], [4.849, 2.671, 21.477], [5.034, 7.999, 12.542], [8.721, 0.962, 19.575], [6.613, 6.94, 18.88], [5.415, 7.493, 17.057], [2.325, 6.174, 21.279], [6.253, 1.02, 19.104], [4.851, 6.174, 21.48], [3.734, 0.922, 21.767], [-0.074, 4.425, 23.292], [8.794, 8.136, 19.621], [7.574, 9.673, 21.284], [6.322, 9.672, 22.867], [8.985, 4.423, 21.767], [7.617, 7.922, 23.24], [3.387, 8.069, 13.529], [-0.074, 7.92, 23.293], [4.758, 4.301, 17.708], [-0.5, 7.87, 17.974], [8.862, 6.257, 14.193], [3.739, 6.186, 17.721], [0.613, 9.597, 17.846], [8.573, 4.662, 19.606], [7.573, 6.172, 21.284], [-0.399, 6.172, 21.473], [5.175, 4.422, 23.292], [6.168, 4.398, 19.417], [5.744, 9.273, 18.024], [3.738, 4.422, 21.763], [5.173, 0.922, 23.293], [2.32, 2.668, 21.28], [2.366, 0.924, 23.243], [9.106, 6.052, 17.328], [7.571, 2.676, 21.283], [8.625, 9.743, 17.571], [4.853, 9.673, 21.474], [9.248, 4.243, 13.264], [1.836, 6.952, 14.282], [3.001, 9.9, 17.396], [-0.127, 7.41, 13.84], [8.948, 10.084, 11.924], [6.964, 6.811, 11.202], [7.766, 1.301, 15.517], [0.92, 2.559, 17.522], [0.942, 4.453, 15.719], [8.359, 9.683, 15.223], [4.092, 7.305, 15.426], [2.281, 2.848, 15.931], [9.839, 9.263, 13.468], [2.566, 7.018, 11.518], [6.52, 2.121, 11.625], [4.654, 0.561, 17.734], [9.07, 1.982, 12.256], [0.009, 0.618, 15.914], [1.35, 9.736, 15.892], [7.772, 6.021, 15.811]]}, "notes_on_the_results": {"known_limit": "Where our DFT code holds a lanthanide's 4f shell in the core, it uses pslibrary's PAW files with an added f projector. That projector was set by agreement with VASP, so a repeat in VASP isn't wholly independent. "}, "run_times": ["melt and quench of 2 cells with the learned potential PET-MAD, 64 runs (164 atoms): 2,531 to 5,647 s each on 4 vCPUs (AMD EPYC, Intel Xeon).", "r²SCAN relaxation in our DFT code, 128 runs (164 atoms): 131 to 772 s each on 16 vCPUs (AMD EPYC, Intel Xeon).", "HSE06 single point in our DFT code, 4 runs (164 atoms): 539 to 1,003 s each on 16 vCPUs (AMD EPYC, Intel Xeon)."]}